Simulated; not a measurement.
{"material": "amorphous SiO₂/largely crystalline HfO₂ with an oxide layer of 75% Lu and 25% W", "family": "dipole layers between amorphous silica and largely crystalline hafnia", "design": {"dopant": "W", "codopant": "Lu", "share": 75}, "added_cations_1e14_per_cm2": {"Lu": 5.44, "W": 1.81}, "method": "Learned potentials made this structure. NEP89 quenched the two films, and PET-MAD relaxed them, and then, with every mass set to 25 u, melted the middle of the stack at 5000 K, held it at 3200 K for 4.5 ps, cooled it to 1400 K in 9 ps and then to 100 K, and relaxed it. r²SCAN at 500 eV (PAW, Γ point, dipole correction) then relaxed it for up to 12 steps, towards 0.12 eV/Å. Atoms tagged 0 stayed where the potentials put them, and those tagged 2 moved as one body. The undoped stacks' and crystalline oxides' values were calculated beforehand in the DFT code, with the same PAW files. A threshold shift is the vacuum step of a blank, which is the same stack with a layer of HfO₂, less this stack's.", "check_against_measurements": "This method missed its check: for six elements, differences between mean shifts were 0.32 V off, where 0.25 was allowed and predicting no change gives 0.44. That supports a large change's direction, and not its size. The other quantities are unchecked. No measured shift was compared for Lu. No measured shift was compared for W.", "limits": "There is no silicon channel, gate metal or fixed charge, and the layer was put at the interface by hand. The potentials have no explicit long-range electrostatics. PET-MAD's energies favour large dipoles more than r²SCAN's do, so it probably exaggerates differences between layers. The slab's free faces can set its gap. The melt's height is fixed by an assumed volume for each oxide, which the added thickness mostly repeats.", "note": "This is one small glass. Its step scatters from glass to glass by 0.6 to 1.2 V, depending on the layer, so only the mean of many is a prediction. A state's shares are as the DFT code divides it among the atoms, and another division would give other shares.", "zero_of_the_shifts": "The blank only adds HfO₂ to HfO₂, which should shift nothing, yet its vacuum step lies 0.26 ± 0.05 V from that of the stack with no layer, for an unknown cause. So the zero of these shifts is unsure by about that much, and those from the blank were mostly more negative than the measured ones. This layer's mean shift is negative from the blank and positive from the stack with no layer, so the calculation doesn't show which way it moves a threshold.", "threshold_shift_of_all_cells_V": {"mean": -0.104, "standard_error": 0.07, "cells": 127, "mean_from_the_stack_with_no_layer": 0.164}, "r2SCAN": {"vacuum_step_hafnia_less_silica_eV": -1.059, "slab_gap_eV": 1.456, "highest_filled_state_shares": {"O": 0.93, "Si": 0.07, "Hf": 0.0, "W": 0.0, "Lu": 0.0}, "lowest_empty_state_shares": {"O": 0.38, "Si": 0.0, "Hf": 0.06, "W": 0.55, "Lu": 0.02}, "threshold_shift_V": -0.466, "largest_force_left_eV_per_angstrom": 0.116, "dopants": {"Lu": {"effective_coordination_number": 4.91, "oxygen_bond_angstrom": 2.192, "share_of_its_oxygens_on_Si": 0.43, "share_of_its_oxygens_on_Hf": 0.61}, "W": {"effective_coordination_number": 4.68, "oxygen_bond_angstrom": 1.849, "share_of_its_oxygens_on_Si": 0.0, "share_of_its_oxygens_on_Hf": 0.7}}, "Si_O_Si_bridges": 43, "oxygens_on_one_Si": 10, "O_O_bonds": 0}, "structure_from_the_learned_potentials": {"cell_angstrom": [10.5, 10.5, 30.0], "elements": "O Si Si O O O Si O O O O Si O Si Si O Si Si O O O Si Si O O O O O O O O O Si O O O Si Si O O O Si O O O O Si O Si O Si O O O O Si O O Si Si O O Si Si O O Si O Si O O O Hf O O Hf O O Hf O O O Hf Hf Hf O O Hf O O Hf O O Hf O O O Hf O O O O O O Hf Hf O O O O O O O O O O O Hf Hf O O O O O O Hf Hf O O Hf O O Hf Hf Hf O O O O Hf O Hf Hf Hf O O O O O O O O W O Lu Lu O O Lu O Lu W O Lu Lu O O", "tags": "11011110011110101111101110110111100101000000001100000110011111001001000012212211222112212211122211111112211121121222122111212212221122222111122111111111111111111111111", "positions_angstrom": [[1.761, 2.723, 9.762], [1.504, 7.466, 10.7], [0.545, 3.571, 9.083], [5.426, 8.256, 18.03], [7.571, 3.037, 12.618], [5.051, 9.721, 10.688], [4.592, 1.864, 11.51], [4.433, 6.752, 5.496], [5.133, 9.379, 5.992], [8.072, 0.684, 13.257], [4.837, 5.466, 9.711], [9.759, 5.639, 10.965], [6.753, 8.995, 12.752], [8.955, 9.348, 7.132], [5.288, 8.925, 12.041], [5.259, 4.156, 5.552], [4.929, 6.22, 12.741], [7.823, 9.61, 13.795], [6.086, 5.125, 12.602], [5.651, 1.648, 10.328], [0.684, 6.257, 11.514], [8.358, 6.497, 8.386], [2.536, 8.908, 13.257], [4.285, 9.737, 16.331], [10.098, 7.404, 16.263], [4.256, 7.725, 7.933], [8.993, 6.504, 9.862], [10.36, 4.252, 10.365], [6.817, 6.023, 8.31], [4.141, 9.269, 13.224], [5.401, 1.471, 12.959], [9.358, 9.088, 13.795], [6.042, 0.152, 9.702], [9.848, 2.943, 8.109], [9.446, 10.3, 8.346], [1.538, 10.094, 13.785], [4.066, 5.213, 5.93], [1.761, 1.398, 10.744], [5.896, 3.523, 7.962], [5.955, 1.586, 6.037], [10.474, 4.151, 5.819], [6.244, 3.152, 6.416], [1.408, 8.662, 8.169], [2.59, 8.597, 5.929], [10.284, 9.016, 6.207], [8.441, 7.936, 7.706], [7.317, 4.438, 11.866], [1.045, 0.284, 9.861], [6.064, 0.06, 6.65], [7.864, 3.404, 6.23], [1.165, 8.214, 6.636], [2.559, 4.74, 5.482], [1.379, 4.453, 7.985], [7.499, 10.155, 9.901], [3.225, 0.967, 11.258], [1.242, 4.994, 6.434], [0.971, 6.608, 6.465], [2.537, 6.684, 9.681], [6.908, 1.858, 13.481], [0.317, 9.58, 9.096], [5.147, 7.371, 11.653], [7.079, 4.257, 10.27], [9.262, 3.897, 6.894], [3.867, 6.323, 8.723], [2.281, 8.398, 11.745], [5.434, 0.229, 8.15], [4.122, 8.143, 6.335], [0.239, 8.398, 10.228], [6.134, 4.733, 9.023], [9.126, 5.378, 7.536], [7.634, 10.082, 6.493], [3.843, 5.244, 7.529], [3.611, 1.933, 19.015], [5.452, 7.615, 22.701], [5.45, 10.338, 22.508], [0.339, 8.964, 15.367], [8.951, 7.614, 22.7], [7.203, 5.129, 24.462], [10.347, 5.711, 17.142], [0.176, 9.133, 20.258], [8.954, 10.338, 22.508], [0.2, 2.688, 24.512], [8.951, 3.836, 24.089], [8.975, 5.212, 20.443], [0.399, 2.264, 19.174], [3.7, 5.129, 24.463], [8.949, 2.364, 22.7], [1.626, 3.092, 15.765], [3.7, 7.937, 24.514], [7.201, 2.687, 24.518], [9.042, 10.276, 20.348], [9.005, 1.344, 18.8], [1.824, 0.829, 18.756], [8.952, 9.085, 24.091], [0.202, 7.937, 24.514], [0.202, 10.38, 24.465], [5.78, 4.531, 15.772], [1.761, 5.214, 20.237], [3.065, 8.798, 19.305], [2.03, 7.778, 14.344], [7.102, 6.454, 20.7], [3.598, 6.995, 16.745], [0.258, 1.098, 20.871], [0.2, 5.13, 24.463], [1.952, 3.835, 24.089], [7.09, 7.392, 18.748], [3.702, 5.859, 20.659], [5.439, 1.215, 18.181], [7.201, 10.378, 24.465], [6.036, 5.429, 18.464], [2.561, 3.764, 14.151], [8.953, 5.089, 22.505], [5.061, 3.143, 19.823], [1.952, 10.338, 22.508], [5.452, 5.089, 22.506], [5.452, 2.364, 22.702], [7.348, 0.96, 20.857], [5.452, 3.836, 24.089], [7.201, 6.5, 22.989], [1.81, 9.035, 16.888], [10.426, 3.889, 20.201], [8.004, 8.983, 19.301], [1.952, 2.363, 22.7], [2.27, 3.396, 19.393], [3.701, 2.688, 24.515], [3.701, 1.249, 22.991], [5.526, 4.977, 20.401], [7.202, 7.937, 24.516], [1.95, 5.089, 22.506], [1.952, 9.085, 24.09], [10.487, 2.519, 14.75], [0.151, 6.305, 20.942], [0.2, 6.499, 22.988], [5.452, 9.085, 24.091], [0.2, 1.249, 22.99], [1.951, 7.615, 22.698], [3.701, 10.379, 24.466], [3.27, 2.219, 16.704], [7.427, 3.847, 20.395], [1.861, 10.094, 20.416], [3.493, 0.983, 20.754], [7.2, 1.249, 22.991], [3.701, 6.5, 22.988], [6.907, 2.166, 19.383], [8.702, 5.277, 12.113], [8.74, 5.929, 18.551], [10.018, 0.214, 15.78], [7.375, 3.171, 17.63], [6.885, 2.012, 15.096], [4.052, 3.351, 11.598], [7.053, 9.634, 15.215], [7.205, 6.818, 16.685], [7.05, 4.893, 16.871], [8.711, 4.642, 16.087], [2.243, 4.066, 12.11], [5.079, 1.242, 16.134], [3.371, 5.776, 12.677], [1.394, 5.053, 15.999], [3.005, 5.918, 14.859], [5.003, 6.768, 14.287], [10.342, 0.881, 13.481], [3.421, 8.586, 17.538], [1.219, 5.977, 18.532], [5.777, 8.085, 15.76], [8.992, 2.102, 16.349], [0.158, 3.099, 17.337], [0.959, 1.978, 12.027]]}, "structure_after_r2SCAN": {"cell_angstrom": [10.5, 10.5, 30.0], "elements": "O Si Si O O O Si O O O O Si O Si Si O Si Si O O O Si Si O O O O O O O O O Si O O O Si Si O O O Si O O O O Si O Si O Si O O O O Si O O Si Si O O Si Si O O Si O Si O O O Hf O O Hf O O Hf O O O Hf Hf Hf O O Hf O O Hf O O Hf O O O Hf O O O O O O Hf Hf O O O O O O O O O O O Hf Hf O O O O O O Hf Hf O O Hf O O Hf Hf Hf O O O O Hf O Hf Hf Hf O O O O O O O O W O Lu Lu O O Lu O Lu W O Lu Lu O O", "tags": "11011110011110101111101110110111100101000000001100000110011111001001000012212211222112212211122211111112211121121222122111212212221122222111122111111111111111111111111", "positions_angstrom": [[1.714, 2.649, 9.711], [1.45, 7.441, 10.662], [0.545, 3.571, 9.083], [5.038, 8.47, 17.859], [7.357, 3.068, 12.659], [5.046, 9.784, 10.651], [4.404, 1.895, 11.48], [4.433, 6.752, 5.496], [5.133, 9.379, 5.992], [7.834, 0.696, 13.216], [4.837, 5.47, 9.706], [9.702, 5.622, 10.984], [6.579, 8.93, 12.755], [8.955, 9.348, 7.132], [5.138, 8.946, 11.986], [5.259, 4.156, 5.552], [4.758, 6.247, 12.699], [7.703, 9.598, 13.704], [5.994, 5.231, 12.541], [5.421, 1.757, 10.263], [0.611, 6.275, 11.532], [8.358, 6.497, 8.386], [2.377, 8.974, 13.186], [3.971, 9.93, 16.136], [9.745, 7.53, 16.111], [4.256, 7.725, 7.933], [8.924, 6.471, 9.887], [10.392, 4.268, 10.377], [6.817, 6.023, 8.31], [4.004, 9.306, 13.195], [5.193, 1.474, 12.915], [9.25, 9.154, 13.564], [6.021, 0.298, 9.718], [9.848, 2.943, 8.109], [9.446, 10.3, 8.346], [1.37, 10.173, 13.652], [4.066, 5.213, 5.93], [1.651, 1.382, 10.754], [5.896, 3.523, 7.962], [5.955, 1.586, 6.037], [10.474, 4.151, 5.819], [6.244, 3.152, 6.416], [1.408, 8.662, 8.169], [2.59, 8.597, 5.929], [10.284, 9.016, 6.207], [8.441, 7.936, 7.706], [7.221, 4.464, 11.876], [0.95, 0.212, 9.95], [6.064, 0.06, 6.65], [7.864, 3.404, 6.23], [1.165, 8.214, 6.636], [2.559, 4.74, 5.482], [1.379, 4.453, 7.985], [7.506, 10.549, 10.024], [3.093, 0.925, 11.285], [1.242, 4.994, 6.434], [0.971, 6.608, 6.465], [2.502, 6.647, 9.667], [6.682, 1.856, 13.453], [0.284, 9.548, 9.09], [4.926, 7.402, 11.595], [7.058, 4.25, 10.278], [9.262, 3.897, 6.894], [3.867, 6.323, 8.723], [2.199, 8.431, 11.67], [5.434, 0.229, 8.15], [4.122, 8.143, 6.335], [0.156, 8.312, 10.151], [6.134, 4.733, 9.023], [9.126, 5.378, 7.536], [7.634, 10.082, 6.493], [3.843, 5.244, 7.529], [3.083, 2.044, 18.883], [4.902, 7.677, 22.538], [4.901, 10.4, 22.345], [0.124, 9.023, 15.238], [8.402, 7.677, 22.537], [6.654, 5.191, 24.299], [9.868, 5.81, 16.959], [-0.32, 9.219, 20.096], [8.404, 10.4, 22.345], [-0.349, 2.75, 24.349], [8.402, 3.898, 23.926], [8.442, 5.288, 20.282], [-0.111, 2.362, 19.03], [3.151, 5.191, 24.3], [8.4, 2.426, 22.537], [1.129, 3.229, 15.66], [3.151, 7.999, 24.352], [6.652, 2.749, 24.355], [8.54, 10.359, 20.166], [8.538, 1.377, 18.583], [1.306, 0.929, 18.616], [8.403, 9.147, 23.928], [-0.348, 7.999, 24.351], [-0.347, 10.442, 24.302], [5.228, 4.418, 15.693], [1.218, 5.302, 20.089], [2.656, 8.938, 19.153], [1.844, 7.838, 14.25], [6.573, 6.547, 20.535], [3.192, 7.118, 16.676], [-0.282, 1.185, 20.707], [-0.349, 5.192, 24.3], [1.403, 3.897, 23.926], [6.628, 7.456, 18.584], [3.156, 5.954, 20.512], [4.927, 1.402, 18.009], [6.652, 10.44, 24.302], [5.528, 5.501, 18.309], [2.241, 3.81, 14.123], [8.404, 5.151, 22.342], [4.528, 3.237, 19.717], [1.403, 10.4, 22.345], [4.903, 5.151, 22.344], [4.903, 2.426, 22.539], [6.838, 1.039, 20.667], [4.903, 3.898, 23.926], [6.652, 6.562, 22.826], [1.532, 9.252, 16.718], [9.886, 3.962, 20.072], [7.571, 9.027, 19.109], [1.403, 2.425, 22.537], [1.739, 3.489, 19.263], [3.152, 2.75, 24.352], [3.152, 1.311, 22.828], [4.984, 5.082, 20.241], [6.653, 7.999, 24.354], [1.401, 5.151, 22.343], [1.402, 9.147, 23.927], [10.056, 2.589, 14.614], [-0.402, 6.387, 20.779], [-0.349, 6.561, 22.825], [4.903, 9.147, 23.928], [-0.349, 1.311, 22.827], [1.402, 7.677, 22.535], [3.152, 10.441, 24.303], [2.733, 2.372, 16.651], [6.88, 3.94, 20.278], [1.356, 10.171, 20.244], [2.96, 1.076, 20.613], [6.651, 1.311, 22.828], [3.152, 6.562, 22.826], [6.376, 2.294, 19.246], [8.662, 5.216, 12.135], [8.239, 5.992, 18.368], [9.781, 0.268, 15.62], [6.978, 3.293, 17.535], [6.584, 1.989, 15.065], [3.838, 3.363, 11.621], [7.064, 9.576, 15.172], [6.643, 6.864, 16.53], [6.55, 4.945, 16.702], [8.174, 4.8, 15.869], [2.017, 4.097, 12.07], [4.56, 1.513, 15.975], [3.218, 5.758, 12.649], [0.947, 5.196, 15.822], [2.761, 5.944, 14.824], [4.788, 6.802, 14.237], [10.102, 0.922, 13.347], [3.121, 8.742, 17.409], [0.691, 6.05, 18.381], [5.463, 8.34, 15.527], [8.585, 2.012, 16.246], [-0.363, 3.249, 17.198], [0.822, 2.026, 11.983]]}, "run_times": ["melt and quench of 2 cells with the learned potential PET-MAD, 64 runs (167 atoms): 3,317 to 6,830 s each on 4 vCPUs (AMD EPYC).", "r²SCAN relaxation, 128 runs (167 atoms): 148 to 882 s each on 16 vCPUs (AMD EPYC, Intel Xeon).", "HSE06 single point, 4 runs (167 atoms): 535 to 853 s each on 16 vCPUs (AMD EPYC, Intel Xeon)."]}